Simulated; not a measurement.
{"formula": "TaFeCoZn", "space_group": "F-43m", "property": "magnetic moments under pressure", "method": {"name": "r²SCAN, from cells of slightly less and more volume with the shape and atoms relaxed, at 0 K", "program": "dft", "known_error": "In our tests of r²SCAN on three strongly magnetic metals, the net moment's fall with pressure was within 12% of the measured one in two of them, but three times too small in YFe₂, and in 29 crystals whose d ln m/d ln V was 1 or more, another meta-GGA found no magnetic order in half, and typically differed by a factor of two in the rest."}, "notes": ["The values leave out spin–orbit coupling.", "The remaining notes are on the crystal's structure and ground state.", "r²SCAN puts the magnetic metals Cr, Fe and Co too low in energy beside many of their compounds, so one that has been made can seem unstable, most of all where that element is among its competing phases.", "r²SCAN can give a metal moments that are too large, or that the real one lacks, and can choose the wrong order."], "caution": "The crystal's structure or ground state is in some doubt; see the notes after the results.", "structure": {"cell": {"a": 5.935}, "sites": [["Ta", "4a", 0, 0, 0], ["Fe", "4c", 0.25, 0.25, 0.25], ["Co", "4d", 0.75, 0.75, 0.75], ["Zn", "4b", 0.5, 0.5, 0.5]], "relaxed_in": "r²SCAN", "starting_structure": "a calculated one from the Open Quantum Materials Database"}, "values": {"log_moment_slope_with_log_volume": 2.28, "hydrostatic_bulk_modulus_GPa": 167}, "ground_state": {"method": "r²SCAN", "program": "dft", "energy_above_hull_meV_per_atom": 102, "magnetic_order": "antiferromagnetic"}, "notes_on_the_results": {"notes": ["With 2% less and more volume (steps of 0.02 in ln V), and the shape and atoms relaxed, in the same magnetic order, the pressure changes by +3.48 and −3.21 GPa, which is a bulk modulus of 167 GPa.", "The integral of the spin density's size, which is 0.98 μB per atom, changes by −4.74% when squeezed and by +4.39% when stretched, so d ln m/d ln V is 2.28.", "The remaining notes are on the crystal's structure and ground state.", "In its magnetic order, a distortion strains the crystal by up to 2.0%, which is averaged out in the structure that is given."]}, "run_times": {"this_property": ["r²SCAN relaxation in a fixed cell, 5 runs (16 atoms, 432 k-points, spin-polarised, 1 step): 28 to 33 s each on 16 vCPUs (AMD EPYC), summing to 2.6 min."]}}